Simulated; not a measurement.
{"formula": "CdSnP2", "space_group": "I-42d", "property": "relaxed structure and ground state", "method": {"name": "optB86b-vdW", "program": "VASP 6.6.1", "in_general": "The crystal is relaxed with density functional theory in VASP, a plane-wave PAW code, using optB86b-vdW, a nonlocal van der Waals functional, with spin. DFT starts from a learned potential's guess (PET-MAD or PET-OMat) where that lies near the starting structure, and from the starting structure too where the guess goes far. A few collinear magnetic orders are tried wherever a moment survives, and the relaxation keeps the starting symmetry unless such an order lowers it. All this is at 0 K, for perfectly ordered crystals, without zero-point energy, spin–orbit coupling or a Hubbard U. VASP gives the energies, forces and stresses, and our own optimiser moves the atoms and the cell, with the stress corrected for the finite cutoff."}, "values": {"volume_Å3_per_atom": 25.61, "density_g_per_cm3": 4.75, "formation_energy_eV_per_atom": -0.087, "band_gap_eV": 0.27, "least_direct_gap_eV": 0.27, "magnetic_order": "none"}, "structure": {"cell": {"a": 5.935, "c": 11.634}, "sites": [["Cd", "4a", 0, 0, 0], ["Sn", "4b", 0, 0, 0.5], ["P", "8d", 0.2549, 0.25, 0.125]], "relaxed_in": "optB86b-vdW", "starting_structure": "a calculated one from the Materials Project", "before_relaxation": {"space_group": "I-42d", "cell": {"a": 5.931, "c": 11.618}, "sites": [["Cd", "4a", 0, 0, 0], ["Sn", "4b", 0, 0, 0.5], ["P", "8d", 0.2582, 0.25, 0.125]]}}, "notes_on_the_results": {"notes": ["Relaxed CdSnP₂: space group I-42d, 8 atoms in the primitive cell, 25.61 Å³ per atom, 4.75 g/cm³", "Neighbours: Cd has 4 P at 2.57 Å [CdP₄ tetrahedron]. Sn has 4 P at 2.54 Å [SnP₄ tetrahedron]. P has 2 Sn at 2.54 Å and 2 Cd at 2.57 Å.", "Formation energy: −0.087 eV per atom, from hcp Cd (space group P6_3/mmc), white Sn (space group I4_1/amd; optB86b-vdW puts this form 23 meV per atom lower than grey Sn) and black P (space group Cmce; measured enthalpies start from red P or else from white P, which lies higher).", "Magnetism: no moments survive from a start with parallel spins.", "Band gap (optB86b-vdW): 0.27 eV, direct, at Γ."]}, "run_times": {"this_calculation": ["VASP, optB86b-vdW single point, 3 runs (8 atoms): from 32 s (3×3×3 k-mesh, spin-polarised, light settings) to 52 s (128 k-points) on 16 vCPUs (AMD EPYC), summing to 2.1 min.", "The learned potential PET-OMat, finite-difference Hessian to precondition DFT's relaxation (8 atoms): 11 s on 4 vCPUs (AMD EPYC).", "VASP, optB86b-vdW relaxation (8 atoms, 75 k-points, 3 steps): 82 s on 16 vCPUs (AMD EPYC).", "VASP, optB86b-vdW single point with band energies (8 atoms, 5×5×5 k-mesh, bands at 76 k-points): 94 s on 16 vCPUs (AMD EPYC).", "Together these used 81 vCPU-minutes."]}}